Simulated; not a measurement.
{"formula": "SiO2", "space_group": "Cmc2_1", "property": "Seebeck coefficient against doping and temperature", "of": {"carriers": "electrons"}, "method": {"name": "Boltzmann equation at a constant relaxation time, on HSE06's bands with spin–orbit coupling, as our own script fitted them to its levels and r²SCAN's", "program": "The DFT code and BoltzTraP2 26.3.1", "known_error": "In our only tests with gaps over 1 eV in r²SCAN, on three oxides and TiCoSb, whose gaps reach 2.2 eV, it fell short of all 14 measured coefficients, typically by a third. Our checks add no k-points between the lines that a note describes, so a value can occasionally be off by several times what they show, above all where many bands cross near an edge, as in a supercell."}, "notes": ["Each mass is that of one parabolic band with as many electrons and the same conductivity or Seebeck coefficient.", "The values without an axis are for grains of all orientations side by side.", "While one sign of carrier conducts, the coefficient depends on how the relaxation time changes with energy, and not on its length. The second set of values has scattering in proportion to the density of states, which in doped crystals missed measurements by more, nearly always falling short, and sometimes had the wrong sign.", "The highest power factor is sought among the dopings of 10¹⁷ to 10²¹ per cm³ that give the coefficient the carriers' own sign, and leave the Fermi level within 0.5 eV of the gap.", "Doping only moves the Fermi level in the static crystal's bands, which is crude at 10²¹ per cm³. Phonon drag and polarons are left out, and whether the crystal can be so doped or so heated isn't calculated.", "The remaining notes are on the crystal's structure and ground state.", "The gap in r²SCAN is typically 20 to 30% too narrow, by our tests."], "caution": "Some of these results are doubtful; see the notes after them.", "structure": {"cell": {"a": 14.031, "b": 17.374, "c": 5.054}, "sites": [["Si", "4a", 0, 0.1218, 0], ["Si", "4a", 0, 0.2262, 0.5], ["Si", "8b", 0.2043, 0.0487, 0.0664], ["Si", "8b", 0.2061, 0.2887, 0.5673], ["O", "4a", 0, 0.1535, 0.6996], ["O", "4a", 0, 0.1945, 0.1996], ["O", "8b", 0.0925, 0.279, 0.5477], ["O", "8b", 0.0924, 0.0692, 0.0478], ["O", "8b", 0.2288, 0.0193, 0.3607], ["O", "8b", 0.2322, 0.3767, 0.4992], ["O", "8b", 0.2414, 0.2688, 0.8633]], "relaxed_in": "r²SCAN", "starting_structure": "a calculated one from the Materials Project"}, "values": {"net_doping_per_cm3": [1e+18, 1e+19, 1e+20, 1e+21], "seebeck_coefficient_microvolt_per_K": {"300 K": [-425, -233, -81, null], "600 K": [-515, -319, -138, null], "900 K": [-563, -365, -175, null]}, "seebeck_coefficient_with_scattering_by_density_of_states_microvolt_per_K": {"300 K": [-382, -192, -58, null], "600 K": [-470, -275, -103, null], "900 K": [-519, -322, -137, null]}, "seebeck_coefficient_by_axis_microvolt_per_K": {"a": {"300 K": [-425, -233, -82, null], "600 K": [-514, -318, -136, null], "900 K": [-558, -360, -168, null]}, "b": {"300 K": [-426, -233, -82, null], "600 K": [-515, -319, -137, null], "900 K": [-561, -363, -172, null]}, "c": {"300 K": [-425, -232, -80, null], "600 K": [-515, -319, -140, null], "900 K": [-569, -372, -185, null]}}, "conductivity_over_relaxation_time_1e18_per_ohm_m_s": {"300 K": [0.047, 0.47, 4.6, null], "600 K": [0.046, 0.46, 4.6, null], "900 K": [0.045, 0.45, 4.4, null]}, "conductivity_over_relaxation_time_by_axis_1e18_per_ohm_m_s": {"a": {"300 K": [0.046, 0.46, 4.6, null], "600 K": [0.046, 0.46, 4.5, null], "900 K": [0.044, 0.44, 4.2, null]}, "b": {"300 K": [0.046, 0.46, 4.6, null], "600 K": [0.046, 0.45, 4.5, null], "900 K": [0.044, 0.44, 4.3, null]}, "c": {"300 K": [0.049, 0.49, 4.8, null], "600 K": [0.048, 0.48, 4.7, null], "900 K": [0.047, 0.47, 4.7, null]}}, "fermi_level_above_the_conduction_band_bottom_eV": {"300 K": [-0.06, 0.0, 0.13, null], "600 K": [-0.18, -0.06, 0.11, null], "900 K": [-0.32, -0.14, 0.08, null]}, "conductivity_mass_in_electron_masses": {"300 K": [0.6, 0.6, 0.61, null], "600 K": [0.61, 0.61, 0.62, null], "900 K": [0.63, 0.63, 0.64, null]}, "seebeck_mass_in_electron_masses": {"300 K": [0.59, 0.59, 0.61, null], "600 K": [0.59, 0.59, 0.58, null], "900 K": [0.57, 0.57, 0.55, null]}, "highest_power_factor_over_relaxation_time_1e10_W_per_m_K2_s": {"300 K": 3.3, "600 K": 8.7, "900 K": 14}, "doping_at_that_power_factor_per_cm3": {"300 K": 5e+19, "600 K": 9e+19, "900 K": 1e+20}, "seebeck_coefficient_at_that_power_factor_microvolt_per_K": {"300 K": -123, "600 K": -143, "900 K": -160}, "gap_of_these_bands_eV": 7.57}, "ground_state": {"method": "r²SCAN", "program": "dft", "energy_above_hull_meV_per_atom": 13, "magnetic_order": "none"}, "notes_on_the_results": {"notes": ["The bands are r²SCAN's, corrected by a fit to HSE06's own levels at 35 k-points. Near the edges the fit misses a point that is left out of it by about 4 meV, on average.", "The bands have a gap of 7.57 eV, against a gap of 6.48 eV in r²SCAN with spin–orbit coupling.", "Within 0.3 eV of their bottom, the conduction bands have minima at Γ (one valley).", "The sums count the calculated bands' states within 1.2 eV of the band edges, with BoltzTraP2's limit on the Fermi function's argument (fd._FD_XMAX) set to 60. For the second set, our script finds the mean squared velocity at each energy in bins of 0.005 meV, on up to eight randomly shifted k-meshes.", "BoltzTraP2 interpolated the bands from 208 k-points that symmetry leaves distinct, and misses further points near the edges by about 1 meV. The crystal's lattice planes lie up to 10.9 Å apart, so each k-point near a band edge was put on a line of 12 across the zone, at right angles to those planes. As a check, the sums were repeated with lines of half as many, with other random shifts. That changes the given tables of Seebeck coefficients and conductivities by 2% or less, with a coefficient's size taken as at least 86 μV/K and at most 500.", "A null Seebeck coefficient at one doping is where the Fermi level would lie over 0.5 eV beyond the gap, which wasn't calculated.", "The remaining notes are on the crystal's structure and ground state.", "The crystal lies 13 meV per atom above another structure of this formula, a measured one (COD 9005017) in space group P3_221."]}, "run_times": {"this_property": ["r²SCAN+SOC single point with band energies, 4 runs (36 atoms, 16 k-points): from 26 s (bands at 13 k-points) to 2.3 min (bands at 51 k-points) on 16 vCPUs, summing to 4.3 min.", "Gaussian-process model of a hybrid's correction to the bands, 3 runs: 1 to 3 s each on 4 vCPUs (AMD EPYC), summing to 7 s.", "HSE06+SOC single point with band energies, 4 runs (36 atoms, 8 k-points, light settings): from 5.1 min (bands at 6 k-points) to 7.1 min (bands at 9 k-points) on 32 vCPUs (Intel Xeon), summing to 24 min.", "r²SCAN+SOC single point with band energies, 2 runs (36 atoms, 16 k-points, bands at 77 k-points): 5.6 to 7.4 min each on 16 vCPUs (Intel Xeon).", "BoltzTraP2, band interpolation and Boltzmann transport, 2 runs (36 atoms, 42 bands): 32 s (208 irreducible k-points) and 33 s (129 irreducible k-points) on 4 vCPUs (AMD EPYC).", "BoltzTraP2, band interpolation and search for valleys (36 atoms, 42 bands, 60 irreducible k-points): 3 s on 4 vCPUs (AMD EPYC).", "Together these used 17 vCPU-hours."]}}